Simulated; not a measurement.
{"formula": "ScGeSbO6", "space_group": "P4_2nm", "property": "point defect", "of": {"defect": "N on O's site", "site": ["O", "4c", 0.184, 0.184, 0.4934]}, "method": {"name": "r²SCAN supercell at one k-point, searched from several starting structures in PBEsol, corrected for its size, and set against HSE06's band edges", "program": "VASP 6.6.1, with our DFT code for the band edges and the permittivity, and pydefect 0.10.1 for the correction", "known_error": "Twenty-four acceptors' levels were 0.26 eV from measured ones on average, and mostly too deep; formation energies were 0.5 eV off for Schottky and Frenkel pairs, nearly all in halides, and a like calculation of neutral oxygen vacancies was 0.8 eV off."}, "notes": ["N₂ and O₂ are taken as no richer than at 1000 K and 1 bar, and all else is at 0 K.", "The remaining notes are on the crystal's structure and ground state.", "The gap in r²SCAN is typically 20 to 30% too narrow, by our tests."], "caution": "Some of these results are doubtful; see the notes after them.", "structure": {"cell": {"a": 4.631, "c": 9.16}, "sites": [["Sc", "2a", 0, 0, 0], ["Ge", "2a", 0, 0, 0.332], ["Sb", "2a", 0, 0, 0.6668], ["O", "4c", 0.184, 0.184, 0.4934], ["O", "4c", 0.1955, 0.1955, 0.1784], ["O", "4c", 0.2069, 0.2069, 0.8257]], "relaxed_in": "r²SCAN", "starting_structure": "a calculated one from the Alexandria database"}, "values": {"host_band_gap_eV": 3.79, "stable_charges": [0, -1], "transition_levels": [{"charges": "0/-1", "above_valence_band_eV": 2.15, "below_conduction_band_eV": 1.64}], "formation_energy_with_fermi_level_at_valence_band_top_eV": {"+1": 4.27, "0": 3.67, "-1": 5.81}, "formation_energy_with_fermi_level_in_mid_gap_eV": 3.67, "growth_for_these_energies": {"favours_the_defect": "most", "chemical_potentials_from_elements_at_0_K_eV": {"N": -1.03, "O": -2.03}, "in_equilibrium_with": ["the phases into which the crystal would decompose, in its place", "N₂ gas at 1000 K and 1 bar", "solid GeO₂ from the Materials Project", "solid ScSbO₄ from OQMD", "solid Sb₂O₃ from the Materials Project", "solid Sc₂Ge₂O₇ from the Materials Project"]}, "unpaired_electrons": {"0": 1, "-1": 0}, "capture_of_a_carrier": {"charge_before": -1, "captures": "hole", "zero_phonon_line_eV": 2.15, "relaxation_energy_eV": 0.95, "mean_phonon_energy_meV": 61, "huang_rhys_factor": 15.6, "classical_barrier_to_nonradiative_capture_eV": 0.38, "emission_peak_if_radiative_eV": 1.2, "emission_width_at_300_K_eV": 0.62}}, "ground_state": {"method": "r²SCAN", "program": "our DFT code", "energy_above_hull_meV_per_atom": 48, "magnetic_order": "none"}, "notes_on_the_results": {"notes": ["Charges from +1 to −1 were calculated, in a supercell of 90 atoms whose images lie 10.3 Å apart. There, at one mean-value k-point, away from Γ, VASP relaxed eleven defect structures with PBEsol, and then, with r²SCAN, the best at each charge that the defect held. A relaxation stops, often at its first step in the second functional, once it is predicted to gain under 4 meV more in the first or 8 meV in the second, and that gain is counted. One that runs out of steps may have up to 50 meV left. The size correction (after Kumagai and Oba) uses a static permittivity of 12.4 to 14.9 by axis. Of three sites it is on the one that is lowest at a charge of −1, by 0.00 and 0.04 eV in PBEsol. Its other charges were started only there, and on another site its levels may differ.", "Aligned by the mean electrostatic potential, HSE06's valence-band top lies 0.85 eV below r²SCAN's, and its conduction-band bottom 0.33 eV above r²SCAN's, whose gap is 2.61 eV with the supercell's settings. These values leave out spin–orbit coupling, which hardly changes the ground state's gap. Unless it is said below, a deep level stays put while those edges move, so its depth changes by that edge's shift.", "At a charge of −1, it has 1 Ge at 1.85 Å, 1 Sb at 1.96 Å and 1 Sc at 2.02 Å, where O had 1 Ge at 1.91 Å, 1 Sb at 1.99 Å and 1 Sc at 2.07 Å. At a charge of 0, with one unpaired electron and 76% of the atoms' spin on one N, it has 1 Ge at 1.93 Å, 1 Sb at 2.06 Å and 1 Sc at 2.14 Å, where O had 1 Ge at 1.91 Å, 1 Sb at 1.99 Å and 1 Sc at 2.07 Å.", "These energies put the crystal 36 meV per atom above its competing phases of other formulas, so it is taken as level with them, which narrows the chemical potentials' range or fixes them.", "At a charge of −1 the defect can capture a hole from the valence-band top, which frees 2.15 eV. The atoms then move, by 1.8 amu^½ Å in mass-weighted distance, and give 0.95 eV to phonons, so the emission peaks at 1.20 eV. Of that relaxation, 0.32 eV is the correction for the cell's size, mostly for the ions' polarisation beyond it. The motion and its forces are only those within the cell. By the forces that set off that motion, the phonons' mean energy is 61 meV, and so the Huang–Rhys factor is 16. That makes the band 0.57 eV wide at half its height in the cold, and 0.62 eV at 300 K. The two states' parabolas cross 0.38 eV up, which is the classical barrier to capture without light. Any error in HSE06's gap passes into these energies. Stiff modes rule the phonons' mean energy, so the Huang–Rhys factor is a lower bound. The hole is taken from its band's edge, though by this method it first traps itself in this crystal, by 0.27 eV, which would lower the zero-phonon line by as much. In our tests in GaN, this method's emission peaks were 0.15 to 0.9 eV too low.", "Only the nearest neighbours are listed, so longer bonds may be left out. HSE06 often makes so wide a gap too narrow, by a few tenths of an eV or, in the widest, by over 2 eV, so levels may lie further from one edge or both than is given, and one just inside the true gap may be missed. The edges' error also passes into the formation energies of charged states, and of those with a shallow or localised carrier.", "The remaining notes are on the crystal's structure and ground state.", "The crystal lies 48 meV per atom above another structure of this formula, one from our own calculations in space group P321."]}, "run_times": {"this_property": ["Our DFT code, r²SCAN single point (18 atoms, 75 k-points): 6 s on 4 vCPUs (AMD EPYC).", "Our DFT code, HSE06 single point (18 atoms, 75 k-points): 30 s on 16 vCPUs (AMD EPYC).", "Our DFT code, r²SCAN single point with band energies (18 atoms, 128 k-points, bands at 4 k-points): 9 s on 4 vCPUs (AMD EPYC).", "Our DFT code, r²SCAN DFPT Γ-point phonons, permittivity and Born charges with their ground state (18 atoms, 64 k-points, further k-points of its own for the field's response): 41 s on 16 vCPUs (AMD EPYC).", "pydefect, finite-size charge corrections, 11 runs: 2 s each on 4 vCPUs (Intel Xeon), summing to 22 s.", "Its runs, timed or not, include those on the perfect crystal, and any on an element, but not those behind its hull of competing phases."]}}